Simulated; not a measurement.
{"property": "capture of carriers at a defect's level", "host": "wurtzite AlN", "formula": "AlN", "space_group": "P6_3mc", "defect": "Ga on a site of Al next to Ti on a site of Al", "symbol": "Ga_Al–Ti_Al", "level": "(+1/0)", "series": ["Capture at the levels of Ga_Al–Ti_Al in wurtzite AlN", "Capture at the (+1/0) level of Ga_Al in wurtzite AlN, alone and with a neighbouring defect", "Capture at the (+1/0) level of Ti_Al in wurtzite AlN, alone and with a neighbouring defect"], "method": "Every value is calculated by DFT, and not measured, in our plane-wave PAW DFT code. Each is under its method's name: the screened hybrid HSE06; DD-r²SCAN, which is r²SCAN with a share of 1/ε∞ = 0.236 of unscreened exact exchange; the middle-range hybrid HISS; or plain r²SCAN, whose gap is too narrow. The cell has 160 sites, on r²SCAN's lattice, with one mean-value k-point and smooth cutoffs centred on 480 eV (HSE06 and HISS) and 510 eV (DD-r²SCAN and r²SCAN). Each charge's start came from a search of many sites, shapes and spins in r²SCAN and HSE06, on an earlier build. HSE06 relaxed those starts. To find two states that a downhill path joins, one charge's structure is then given the other charge and relaxed. Each method relaxed both states at those spins, and followed each along the line through the minima, with closed shells kept unpolarised. Lower electronic states were searched for at both minima's structures, and not at the other points. The points take a looser SCF tolerance than the default, which moved a test's energy by under 0.2 meV. Where the carrier leaves its orbital on the defect, the difference of the two curves is extended as a straight line. Levels have Kumagai and Oba's correction (Phys. Rev. B 89, 195205), and count from that method's own band edges. The ions beyond the cell are added, as a second vibration that a point charge displaces, to the relaxation energies, Huang–Rhys factors, light, barriers and cross-sections. Cross-sections follow Alkauskas, Yan and Van de Walle (Phys. Rev. B 90, 075202), on each method's anharmonic curves. All take HSE06's electron–phonon coupling with the bands within 26 meV of the edge, uncorrected for the cell's charge, and a point charge's Sommerfeld factor at HSE06's harmonic mean mass. That analysis is by our own code. There is no spin–orbit coupling, dispersion term, vibrational entropy or narrowing of the gap by vibrations.", "lab_check": {"result": "This kind missed most of the marks that were set before it was compared with measurements. Only its levels passed. The figures are HSE06's, mostly for Si, Ge and GaN, and no gate oxide or silicon nitride was checked.", "levels": "Passed in HSE06 and DD-r²SCAN, and missed in the other two. 55 of 57 were found, and missed by 0.13 eV on average (10% of the gap), and by up to 0.67. DD-r²SCAN's missed by 0.13, HISS's by 0.18 and r²SCAN's by 0.28. Differences within a host missed by 0.14 eV, which is 90% of their mean size, though those over 0.2 eV had the right sign in 93% of pairs. The only three in oxides (Ga₂O₃ and ZnO) were all about 0.4 eV too shallow (34 to 71% of their depth). HSE06's gaps of GaN and AlN are 8% too narrow, and the other hybrids' 5 to 16% too wide. Oxides' gaps may be further off.", "relaxation_energies": "Missed. 20 were too large by 0.17 eV on average (53% of the measured mean), as an offset and not a factor, and the other hybrids' were larger still. In GaN about 0.07 eV of that comes from how the measured ones are defined. Changes within a host were good to 28%, and those over 0.1 eV had the right sign in 96% of pairs. Ten phonon energies were 37% too low, largely as they leave out the ions beyond the cell.", "light": "Missed. All 16 energies were too low, by 0.45 eV on average (17%; DD-r²SCAN's missed by 12% and HISS's by 11%) and by up to 1.3 in ZnO, though changes over 0.2 eV within a host all had the right sign. Ten widths in GaN were within 11% on average, but their order was unreliable.", "cross_sections": "Missed badly. 30 of 44 got a value. The 16 that release under three times their relaxation energy were off by a median factor of 10, and by up to 10⁵. The other 14 were off by a median factor of about 6,000, and by up to 10¹⁰ or more, nearly all too low, as were all 7 at attractive centres.", "barriers": "Missed. The cross-sections' own had a value for only 11, which missed by 0.02 eV on average, or as much as their size. Of the 16 classical barriers on the curves, 8 were under 0.1 eV, and the rest were 0.12 to 2.3 eV. So a high barrier or a small cross-section here doesn't show that the real capture is slow."}, "known_error": "A random sample, of 69 levels of 25 defects, was repeated in HSE06 in a cell about twice as large, at one k-point. In gaps over 2 eV the levels moved by 0.3% of the gap on average, the relaxation energies by 1.5% of their mean and the barriers by 5% of theirs. In narrower gaps those were 1.3%, 7% and 27%, the last mostly in a few cases. Cross-sections typically moved under twofold, but at worst by over 10⁵ (in Ge). By the later, fuller set of those repeats, about one in nine distances between the minima, and one in seven Huang–Rhys factors, moved by 10% or more. Searching 26 crossings in all coordinates changed their barriers by about 20% of their mean, and lowered 5 by over 0.1 eV. In a small cell, VASP's HSE06 repeated 172 sums of the two relaxation energies to 0.3% of their mean in the wider gaps, and to 0.5% in the narrower. In one more it ended in another electronic state, and was 55% higher. A barrier that rests on an extended curve is rough. Searching 61 defects again, with three times the random moves, found a lower state at 7 of their 183 stable charges (4%).", "definitions": "Q is the mass-weighted distance along the straight line from the higher charge's minimum (x = 0) to the lower's (x = 1). A charge's relaxation energy is its energy at the other's structure above its own minimum. Its phonon energy is from the cell's curvature along Q about that minimum, and its Huang–Rhys factor counts the phonons in its relaxation. A barrier on the curves is the least classical energy at which the two states meet, with the carrier at its band's edge. Tunnelling or a crossing off the line can make a real activation energy far lower, and a repulsive centre's field adds to it. Marcus's is (released − λ)²/4λ, for the mean relaxation energy λ, where the two are within twofold. A capture is inverted if it releases more than the final charge's relaxation energy. Light's energies are vertical ones, between the level and that band's edge. They're given where they lie in the gap and both charges keep the carrier on the defect, and don't show that it glows. A width is at half height, for a Gaussian. It takes one vibration along the line for all those in the cell, and so is narrower than they would give wherever soft and stiff ones both take part. A cross-section is for direct capture by many phonons alone, into one final structure, and is the coefficient over √(3kT/m), with the density-of-states mass. It leaves out capture through excited or hydrogen-like states, other vibrations, Auger capture and light, so a real one can be far larger. The carrier is taken to be in its band, though many oxides trap holes by themselves. A host's atom between the sites, with an empty site beside it, has sometimes just swung aside by about 1 Å, with its bonds whole. A small v is a vacancy.", "band_gap_eV": {"HSE06": 5.59, "DD-r²SCAN": 6.65, "HISS": 6.62, "r²SCAN": 4.91}, "level_above_valence_band_eV": {"HSE06": 3.57, "DD-r²SCAN": 3.95, "HISS": 3.7, "r²SCAN": 3.26}, "distance_between_the_minima_u½Å": {"HSE06": 1.14, "DD-r²SCAN": 1.12, "HISS": 1.09, "r²SCAN": 1.16}, "longest_move_of_an_atom_Å": {"HSE06": 0.11, "DD-r²SCAN": 0.11, "HISS": 0.11, "r²SCAN": 0.1}, "part_of_each_relaxation_energy_from_ions_beyond_the_cell_eV": 0.2, "states": [{"charge": 1, "net_spin_μB": 0, "structure_in_HSE06": "One Ga lies on a 4-fold site of Al, with 4 N at 1.93 to 1.98 Å. One Ti lies on a 4-fold site of Al, with 4 N at 1.91 Å. Those two atoms are 3.15 Å apart.", "relaxation_energy_eV": {"HSE06": 0.86, "DD-r²SCAN": 0.91, "HISS": 0.95, "r²SCAN": 0.8}, "phonon_energy_meV": {"HSE06": 68, "DD-r²SCAN": 72, "HISS": 76, "r²SCAN": 64}, "Huang_Rhys_factor": {"HSE06": 11.0, "DD-r²SCAN": 12.0, "HISS": 12.0, "r²SCAN": 11.0}}, {"charge": 0, "net_spin_μB": 1, "structure_in_HSE06": "One Ga lies on a 4-fold site of Al, with 4 N at 1.93 to 1.96 Å. One Ti lies on a 4-fold site of Al, with 4 N at 1.96 to 2.05 Å. Those two atoms are 3.19 Å apart.", "relaxation_energy_eV": {"HSE06": 0.85, "DD-r²SCAN": 0.9, "HISS": 0.95, "r²SCAN": 0.78}, "phonon_energy_meV": {"HSE06": 63, "DD-r²SCAN": 67, "HISS": 70, "r²SCAN": 59}, "Huang_Rhys_factor": {"HSE06": 12.0, "DD-r²SCAN": 12.0, "HISS": 12.0, "r²SCAN": 12.0}}], "electron_capture": {"reaction": "Ga_Al–Ti_Al(+1) + e⁻ → Ga_Al–Ti_Al(0)", "centre": "attractive", "energy_released_eV": {"HSE06": 2.02, "DD-r²SCAN": 2.7, "HISS": 2.92, "r²SCAN": 1.65}, "barrier_rests_on_an_extended_curve_in": "HSE06, DD-r²SCAN, HISS and r²SCAN", "Marcus's_barrier_eV": {"HSE06": 0.4, "DD-r²SCAN": 0.89, "HISS": 1.02, "r²SCAN": 0.23}, "emitted_light_eV": {"HSE06": 1.17, "DD-r²SCAN": 1.8, "HISS": 1.97, "r²SCAN": 0.87}, "its_width_at_0_K_eV": {"HSE06": 0.6, "DD-r²SCAN": 0.63, "HISS": 0.66, "r²SCAN": 0.56}, "absorbed_light_that_frees_the_carrier_eV": {"HSE06": 2.88, "DD-r²SCAN": 3.61, "HISS": 3.87, "r²SCAN": 2.45}, "doubts_on_the_cross_section": "An attractive centre often captures much faster through its hydrogen-like states.", "direct_multiphonon_cross_section_at_300_K_cm²": {"HSE06": 1.6e-17, "DD-r²SCAN": 2.1e-20, "HISS": 6.5e-21, "r²SCAN": 1.9e-16}, "its_range_among_the_hybrids_in_decades": 3.4, "in_HSE06": {"coupling_eV_per_u½Å": 0.028, "coupling_taken_at": "Ga_Al–Ti_Al(0)", "Sommerfeld_factor_at_300_K": 11.0, "coefficient_at_300_K_cm³_per_s": 3.3e-10, "cross_section_cm²": {"150 K": 2.1e-17, "450 K": 2e-17}, "its_activation_energy_near_300_K_eV": 0.0}}, "hole_capture": {"reaction": "Ga_Al–Ti_Al(0) + h⁺ → Ga_Al–Ti_Al(+1)", "centre": "neutral", "energy_released_eV": {"HSE06": 3.57, "DD-r²SCAN": 3.95, "HISS": 3.7, "r²SCAN": 3.26}, "barrier_on_the_curves_eV": {"DD-r²SCAN": "over 2.5"}, "Marcus's_barrier_eV": {"HSE06": 2.15, "DD-r²SCAN": "over 2.5", "HISS": 1.98, "r²SCAN": 1.94}, "emitted_light_eV": {"HSE06": 2.71, "DD-r²SCAN": 3.04, "HISS": 2.75, "r²SCAN": 2.46}, "its_width_at_0_K_eV": {"HSE06": 0.59, "DD-r²SCAN": 0.62, "HISS": 0.64, "r²SCAN": 0.56}, "absorbed_light_that_frees_the_carrier_eV": {"HSE06": 4.42, "DD-r²SCAN": 4.85, "HISS": 4.65, "r²SCAN": 4.04}, "doubts_on_the_cross_section": "In HSE06 the capture releases over three times its relaxation energy, where one vibration gives far too little, and other routes usually take over. The coupling along the line is very weak, as it is where symmetry forbids it, so other vibrations, or a band just past the edge, may carry the capture.", "direct_multiphonon_cross_section_at_300_K_cm²": {"HSE06": "under 1e-24", "DD-r²SCAN": "under 1e-24", "HISS": "under 1e-24", "r²SCAN": "under 1e-24"}, "in_HSE06": {"coupling_eV_per_u½Å": 0.0027, "coupling_taken_at": "Ga_Al–Ti_Al(+1)", "Sommerfeld_factor_at_300_K": 1.0}}, "agreement_between_methods": {"the_level_lies": {"in the gap's upper half": "HSE06, DD-r²SCAN, HISS and r²SCAN"}, "the_lower_barrier_on_the_curves_is": {"the electron's": "HSE06, DD-r²SCAN, HISS and r²SCAN"}, "the_electron's_capture_is": {"inverted": "HSE06, DD-r²SCAN, HISS and r²SCAN"}, "the_hole's_capture_is": {"inverted": "HSE06, DD-r²SCAN, HISS and r²SCAN"}, "range_of_λ_among_the_hybrids_as_percent_of_its_mean": 11}, "atoms_in_HSE06": {"orbital_that_takes_the_carrier": "By Löwdin's projections at x = 0.5 and one k-point, which can make like atoms differ, it has 82% on Ti1 (mostly d), and 0% on the half of the atoms that is furthest from the defect.", "bonds_and_near_distances_that_change_most_Å_from_+1_to_0": ["N4–Ti1 1.913 → 2.051", "N3–Ti1 1.912 → 2.017", "N1–Ti1 1.907 → 1.979", "N2–Ti1 1.908 → 1.963", "Al1–N3 1.933 → 1.878", "N4–Ga1 1.983 → 1.930"], "columns": "atom | place at x = 0, in Å from the defect's middle | move to x = 1, in Å | moments at x = 0 and 1, in μB | Bader charges likewise", "nearest_atoms": ["Ga1 | 0.79 0.46 1.28 | -0.04 -0.02 -0.02 | 0.00 0.01 | 1.68 1.68", "Ti1 | -0.79 -0.46 -1.28 | -0.03 -0.03 -0.08 | 0.00 0.82 | 2.12 1.84", "N1 | -2.37 0.46 -1.83 | -0.07 0.07 -0.02 | 0.00 0.01 | -2.21 -2.31", "N3 | 0.79 0.46 -1.83 | 0.07 0.05 -0.03 | 0.00 0.03 | -2.21 -2.33", "N4 | -0.83 -0.48 0.63 | -0.01 -0.01 0.06 | 0.00 0.02 | -2.03 -2.13", "N7 | 0.76 0.44 3.21 | 0.01 0.00 0.01 | 0.00 0.00 | -2.27 -2.29", "Al1 | 0.78 0.45 -3.76 | 0.02 0.01 0.03 | 0.00 0.01 | 2.48 2.48"]}, "curves_in_HSE06": {"columns": "x | Q in u½Å | the cell's energy in eV above its own minimum, of Ga_Al–Ti_Al(+1) | of Ga_Al–Ti_Al(0). Brackets mark a point that the curve leaves out, as one charge's electrons are changing their state there or before it, and a dash one that wasn't obtained.", "points": ["-1.75 | -2.00 | 2.619 | –", "-1.32 | -1.50 | 1.416 | –", "-0.45 | -0.51 | 0.151 | 1.389", "0.00 | 0.00 | 0.000 | 0.649", "0.25 | 0.29 | 0.044 | 0.361", "0.50 | 0.57 | 0.173 | 0.158", "0.75 | 0.86 | 0.381 | 0.039", "1.00 | 1.14 | 0.663 | 0.000", "1.47 | 1.68 | 1.380 | 0.134", "2.00 | 2.29 | 2.447 | 0.589", "2.56 | 2.92 | 3.829 | 1.388", "3.16 | 3.61 | 5.581 | 2.587"]}, "host_crystal": {"primitive_cell_Å": ["3.1071 0.0000 0.0000", "-1.5536 2.6908 0.0000", "0.0000 0.0000 4.9789"], "supercell_matrix": [[-4, 0, 0], [1, -2, 2], [2, 5, 0]], "nearest_image_Å": 12.4, "means_over_directions_in_r²SCAN": {"optical_permittivity": 4.24, "static_permittivity": 8.23, "mean_longitudinal_optical_phonon_meV": 113}, "masses_of_one_band_and_valley_in_HSE06": {"electron": {"density_of_states": 0.3, "harmonic_mean": 0.3}, "hole": {"density_of_states": 1.6, "harmonic_mean": 0.64}}}, "run_times": ["HSE06 relaxation and search for lower electronic states in our DFT code, 3 runs (160 atoms): 17 to 30 s each on one H100.", "HSE06 in our DFT code: both charges' relaxations, the points of both curves, and the searches for lower electronic states (160 atoms): 156 s on one H100.", "HSE06 relaxation of the perfect supercell, and band edges in the primitive cell, in our DFT code (160 atoms): 16 s on one H200.", "HSE06 electron–phonon couplings with the band edges in our DFT code (160 atoms): 104 s on one H100.", "DD-r²SCAN in our DFT code: both charges' relaxations, the points of both curves, and the searches for lower electronic states (160 atoms): 287 s on one H100.", "DD-r²SCAN relaxation of the perfect supercell, and band edges in the primitive cell, in our DFT code (160 atoms): 17 s on one H200.", "HISS in our DFT code: both charges' relaxations, the points of both curves, and the searches for lower electronic states (160 atoms): 239 s on one H100.", "HISS relaxation of the perfect supercell, and band edges in the primitive cell, in our DFT code (160 atoms): 34 s on one H200.", "r²SCAN in our DFT code: both charges' relaxations, the points of both curves, and the searches for lower electronic states (160 atoms): 596 s on 32 vCPUs (AMD EPYC 9755).", "r²SCAN relaxation of the perfect supercell, and band edges in the primitive cell, in our DFT code (160 atoms): 12 s on one H200."]}